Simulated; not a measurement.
{"formula": "CsRh(SO4)2", "space_group": "P-3", "property": "band gap", "method": {"name": "HSE06, without phonons or spin–orbit coupling, but for the values that name the coupling", "program": "dft", "known_error": "In our tests on 13 compounds of Ru, Rh or Os without moments, to which it gave under 2.3 eV, HSE06's gap was always wider than the measured one, by 0.35 eV on average."}, "notes": ["If this gap lies between the filled and the empty d levels of Rh, excitations within that shell can absorb light far below it.", "HSE06's band edges were sought on its k-mesh, at points where the ground state's bands lie at or near their edges, and where its own levels pointed to a narrower gap. So a place that symmetry doesn't fix is usually taken from those bands, and is only rough.", "Coordinates of k are in the reciprocal axes of the conventional cell."], "structure": {"cell": {"a": 4.78, "c": 9.047}, "sites": [["Cs", "1a", 0, 0, 0], ["Rh", "1b", 0, 0, 0.5], ["S", "2d", "1/3", "2/3", 0.3118], ["O", "2d", "1/3", "2/3", 0.151], ["O", "6g", 0.0486, 0.3607, 0.3647]], "relaxed_in": "r²SCAN", "starting_structure": "a calculated one, made by putting other elements into a structure from the Materials Project or the Crystallography Open Database and relaxing it with the learned potential PET-OMat"}, "values": {"band_gap_eV": 3.99, "gap_type": "indirect, but nearly direct", "valence_top_at": "L", "conduction_bottom_at": "near k = (0.29, −0.11, 0.27)", "least_direct_gap_eV": 4.01, "least_direct_gap_at": "L", "band_gap_with_spin_orbit_eV": 3.98}, "ground_state": {"method": "r²SCAN", "program": "dft", "energy_above_hull_meV_per_atom": 0, "band_gap_eV": 2.35, "magnetic_order": "none"}, "notes_on_the_results": {"notes": ["The gap with spin–orbit coupling is HSE06's, less the 0.01 eV that the coupling takes from the gap in r²SCAN on this structure."]}, "run_times": {"this_property": ["HSE06 single point with band energies (12 atoms, 75 k-points, bands at 4 k-points): 32 s on 16 vCPUs (Intel Xeon).", "r²SCAN+SOC single point with band energies (12 atoms, 75 k-points, with a search for the band edges over many further k-points): 9 s on 16 vCPUs (Intel Xeon).", "Together these used 11 vCPU-minutes.", "Of these, the runs added for a study of the band edges with spin–orbit coupling (methods run: r²SCAN+SOC) used 2.4 vCPU-minutes.", "A calculation may also rest on runs that weren't added for it."]}}